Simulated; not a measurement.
{"material": "amorphous Sb₃₃Te₃₅Se₃₂", "family": "infrared chalcogenide glasses", "design": {"base": "Se", "second": "Te", "second_percent": 35, "third": "Sb", "third_percent": 33, "fourth": null, "fourth_percent": 0}, "nominal_atomic_percent": {"Sb": 33.0, "Se": 32.0, "Te": 35.0}, "method": "One cell of this glass, which learned potentials quenched from the melt and DFT then relaxed. One cell's values scatter about the glass's. The melts were cooled under a load, which was chosen to bring six trial glasses near their measured densities. So fast a quench leaves more disorder than a real glass has, and the composition may really crystallise or unmix. VASP then calculated the cells in r²SCAN+rVV10 at one k-point, without spin. A cell counts as relaxed if no force is over 0.15 eV/Å. A learned potential proposes how the ions follow a strain or a field, and directions in which it slides are pinned. That can leave one cell's modulus a fifth too high. The moduli are Voigt's averages, an upper bound. Neighbours are counted within 0.4 Å of the sum of their covalent radii but not across four-membered rings, and their means are over the atoms. The mean bond length averages each kind of bond's median. The formation energy is from the elements' crystals and molecules, whose runs had their own cutoff and k-meshes, with no correction. The electrons' responses are plain r²SCAN's. The spectrum is of independent electrons on a finer mesh, with the empty bands raised by HSE06's shift. Tauc's line is fitted where α is 100,000 to 400,000 per cm. The index is at 1550 nm, from that spectrum alone. The index leaves out the defects' absorption, below the Tauc gap or under 0.25 eV in r²SCAN. A nearly gapless cell's index can be a fifth from the others'.", "check_against_measurements": {"summary": "Against measurements on chalcogenide films and glasses, this method's mean error, and its root-mean-square error in a change, were: density 3% low and 4% (32 cases, and 1 with no value); Young's modulus 14% low and 20% (32 cases); index 7% high and 11% (18 cases); dielectric constant κ 4% high and 24% (8 cases, and 2 with no value); Tauc gap 22% low and 29% (27 cases). Over amorphous materials of all sorts, they were 1% high and 2% for 50 bond lengths, and 1% high and 13% for 53 coordination numbers. Between like materials the Tauc gap did no better than predicting no change. There were too few cases to judge dielectric constant κ. No formation energy or thermal conductivity was compared.", "properties": {"density": {"bar": "met", "least_change_taken_as_resolved": "10%"}, "Young's modulus": {"bar": "missed, with an error in a change of 20%, against a bar of 13% and 44% for predicting no change", "least_change_taken_as_resolved": "22%"}, "refractive index": {"bar": "missed, with an error in a change of 11%, against a bar of 3.5% and 22% for predicting no change", "least_change_taken_as_resolved": "13%"}, "mean bond length": {"bar": "missed, with an error in a change of 2.7% among films, against a bar of 2% and 22% for predicting no change", "least_change_taken_as_resolved": "4%"}, "mean coordination number": {"bar": "missed, with an error in a change of 13% (15% among films), against a bar of 10% and 69% for predicting no change", "least_change_taken_as_resolved": "17%"}}, "failed": {"Tauc gap, between like materials": "an error in a change of 29%, against a bar of 9% and 24% for predicting no change"}}, "atoms_in_the_cell": {"Sb": 34, "Se": 33, "Te": 36}, "density_g_per_cm3": 5.545, "youngs_modulus_gpa": 17.653, "mean_coordination": 2.602, "mean_bond_length_angstrom": 2.764, "formation_energy_ev_per_atom": -0.082, "bulk_modulus_gpa": 14.62, "shear_modulus_gpa": 6.796, "failures": [], "structure_from_the_learned_potential": {"cubic_cell_side_angstrom": 14.852, "positions_angstrom": {"Sb": [[12.544, 8.005, 14.791], [1.379, 2.447, 3.757], [14.303, 8.155, 6.398], [13.503, 5.551, 10.326], [2.066, 5.23, 12.272], [2.125, 10.133, 4.489], [4.729, 5.744, 0.166], [11.385, 12.423, 13.809], [3.868, 2.064, 6.58], [9.369, 12.304, 7.503], [14.107, 5.899, 2.87], [6.142, 4.469, 9.362], [7.534, 10.599, 4.249], [14.442, 3.141, 14.62], [5.657, 0.4, 9.69], [11.63, 1.092, 6.921], [4.29, 12.037, 1.767], [8.435, 6.151, 11.935], [7.831, 2.417, 12.395], [10.698, 14.057, 10.545], [12.334, 11.093, 2.431], [10.801, 6.409, 7.187], [0.502, 13.007, 2.771], [4.808, 6.428, 6.361], [14.489, 12.947, 10.98], [12.568, 1.258, 2.446], [8.861, 5.656, 0.332], [2.684, 12.836, 8.385], [9.172, 9.984, 11.442], [9.743, 13.825, 4.005], [3.124, 12.795, 12.482], [10.589, 4.548, 3.728], [6.667, 3.72, 3.039], [6.733, 9.252, 8.129]], "Se": [[0.97, 11.315, 12.452], [6.729, 11.502, 6.638], [7.146, 3.713, 0.326], [11.488, 11.38, 11.177], [14.513, 10.53, 5.349], [7.117, 13.027, 3.445], [8.408, 5.952, 9.39], [1.813, 11.522, 1.077], [11.266, 13.294, 1.532], [13.291, 10.823, 14.744], [4.538, 6.618, 8.938], [5.943, 4.408, 11.995], [10.339, 11.358, 4.796], [8.538, 6.078, 2.976], [0.509, 11.306, 8.626], [8.344, 13.149, 9.851], [5.363, 14.779, 7.151], [7.228, 7.665, 6.168], [7.768, 2.02, 9.676], [13.169, 5.392, 7.733], [10.003, 3.826, 12.556], [14.579, 5.475, 13.407], [0.733, 0.549, 1.803], [4.824, 5.571, 2.751], [9.853, 4.148, 6.21], [1.355, 4.3, 1.743], [9.247, 9.492, 8.712], [10.539, 7.831, 11.995], [1.179, 5.301, 9.814], [14.331, 8.323, 1.783], [13.723, 14.205, 13.422], [1.646, 14.496, 10.252], [9.432, 14.722, 13.032]], "Te": [[6.363, 8.252, 12.09], [3.623, 2.506, 9.38], [1.565, 2.092, 12.82], [3.566, 9.82, 6.902], [11.967, 7.494, 4.721], [4.871, 11.076, 13.984], [12.266, 13.38, 8.007], [1.789, 4.784, 6.065], [2.366, 8.096, 12.559], [7.321, 13.085, 13.209], [12.266, 1.489, 13.17], [13.879, 8.482, 10.568], [12.447, 9.243, 8.347], [5.016, 0.756, 13.484], [9.726, 2.009, 2.705], [10.373, 9.06, 1.578], [4.864, 1.442, 2.786], [1.579, 8.959, 8.843], [11.99, 5.152, 0.833], [4.5, 11.698, 10.279], [8.857, 0.187, 6.502], [4.956, 9.612, 3.043], [1.083, 0.253, 6.433], [6.195, 3.889, 6.19], [2.704, 13.0, 4.561], [13.588, 1.924, 10.318], [13.524, 3.162, 4.388], [10.903, 2.202, 9.57], [6.535, 14.593, 0.752], [3.404, 2.35, 0.282], [2.675, 7.737, 0.404], [6.689, 7.896, 14.819], [1.683, 6.917, 4.285], [14.554, 2.332, 7.631], [8.972, 10.76, 14.64], [12.72, 14.286, 4.599]]}}, "structure_relaxed_by_dft": {"cubic_cell_side_angstrom": 15.031, "positions_angstrom": {"Sb": [[12.736, 8.124, 14.797], [1.429, 2.832, 3.745], [14.459, 8.213, 6.661], [13.676, 5.601, 10.614], [2.127, 5.184, 12.481], [2.011, 10.169, 4.428], [5.072, 5.225, 0.242], [11.438, 12.573, 13.993], [3.991, 2.262, 6.767], [9.445, 12.473, 7.604], [14.331, 6.091, 2.942], [6.114, 4.714, 9.507], [7.675, 10.675, 4.448], [14.604, 3.049, 14.759], [5.858, 0.572, 9.745], [11.662, 0.976, 7.04], [4.33, 12.335, 1.698], [8.399, 6.29, 12.184], [7.996, 2.471, 12.138], [10.782, 14.19, 10.71], [12.651, 11.067, 2.224], [11.065, 6.4, 7.419], [0.42, 12.992, 2.504], [4.767, 6.681, 6.478], [14.561, 13.19, 11.111], [12.966, 0.981, 2.513], [9.135, 6.038, 0.707], [2.551, 13.277, 8.527], [9.197, 10.143, 11.589], [9.74, 13.903, 4.04], [3.045, 13.172, 12.656], [10.799, 4.571, 3.89], [7.024, 3.709, 3.154], [6.869, 9.417, 8.314]], "Se": [[0.996, 11.542, 12.462], [6.769, 11.632, 6.779], [7.567, 3.839, 0.512], [11.48, 11.495, 11.347], [14.652, 10.508, 5.399], [7.27, 13.059, 3.494], [8.246, 6.338, 9.6], [1.926, 11.653, 0.897], [11.498, 13.326, 1.639], [13.57, 10.827, 14.8], [4.333, 6.812, 8.997], [6.002, 4.271, 12.155], [10.417, 11.555, 4.945], [8.736, 6.235, 3.255], [0.565, 11.534, 8.648], [8.413, 13.46, 9.948], [5.429, 0.077, 7.231], [7.211, 7.806, 6.319], [7.846, 2.37, 9.425], [13.413, 5.393, 7.998], [10.014, 3.976, 12.487], [14.818, 5.46, 13.625], [0.506, 0.447, 1.742], [4.972, 5.442, 2.779], [10.025, 4.223, 6.349], [1.363, 4.521, 1.788], [9.401, 9.705, 8.804], [10.517, 7.986, 12.166], [1.144, 5.127, 10.078], [14.647, 8.29, 1.581], [13.918, 14.33, 13.537], [1.495, 14.802, 10.412], [9.662, 14.656, 13.262]], "Te": [[6.135, 8.323, 12.227], [3.685, 2.54, 9.588], [1.699, 2.073, 13.184], [3.635, 10.025, 6.777], [12.123, 7.618, 5.029], [4.879, 11.379, 14.026], [12.286, 13.426, 8.116], [1.731, 4.78, 5.963], [2.357, 8.158, 12.759], [7.381, 13.147, 13.327], [12.514, 1.464, 13.327], [14.244, 8.467, 10.871], [12.736, 9.283, 8.711], [5.234, 0.89, 13.764], [9.863, 2.107, 2.92], [10.558, 9.113, 1.426], [5.321, 1.364, 2.84], [1.829, 9.284, 8.818], [11.911, 5.247, 0.672], [4.518, 12.319, 10.36], [8.932, 0.183, 6.522], [5.104, 9.946, 3.063], [0.411, 14.921, 6.23], [6.144, 4.055, 6.333], [2.457, 13.032, 4.469], [13.728, 1.775, 10.323], [13.694, 3.054, 4.323], [11.043, 2.167, 9.627], [6.766, 14.69, 0.717], [3.55, 2.184, 0.574], [3.143, 7.851, 0.283], [6.134, 8.081, 14.945], [1.719, 7.026, 4.297], [14.737, 2.162, 7.694], [8.964, 10.97, 14.763], [13.084, 14.138, 4.734]]}}, "run_times": ["melt and quench on a learned NEP in LAMMPS, and an anneal on PET-MAD-S 1.6, 6 runs (97 to 103 atoms): 778 to 1,033 s each on 4 vCPUs (AMD EPYC).", "r²SCAN+rVV10 relaxation in VASP, 6 runs (97 to 103 atoms): 703 to 1,996 s each on 16 vCPUs (AMD EPYC, Intel Xeon).", "a step, with no result, 4 runs: 128 to 6,725 s each on 16 vCPUs (AMD EPYC).", "r²SCAN+rVV10 elastic constants in VASP, 6 runs (97 to 103 atoms): 909 to 1,548 s each on 16 vCPUs (AMD EPYC, Intel Xeon).", "HSE06 levels in VASP, 4 runs (97 to 103 atoms): 185 to 273 s each on 16 vCPUs (AMD EPYC, Intel Xeon).", "r²SCAN optical spectrum in VASP, 4 runs (97 to 103 atoms): 642 to 936 s each on 16 vCPUs (AMD EPYC)."]}